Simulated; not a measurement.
{"formula": "SrCaAsBr", "space_group": "R3m", "property": "refractive index and optical absorption", "method": {"name": "r²SCAN+rVV10 by independent particles, moved to HSE06's gap, without excitons, local fields, phonons or spin–orbit coupling", "program": "dft", "known_error": "In our tests on 54 crystals with direct gaps over 1.2 eV, it missed the refractive index measured below the gap by 3% on average, while Abbe numbers were about a quarter too high, and absorption near the edge was often only half the measured."}, "notes": ["The onsets share the error of HSE06's gap. In our tests on 150 semiconductors to which it gave 1 to 4 eV, HSE06 missed the measured gap by 0.3 eV on average, and was up to about 1 eV too narrow in ionic ones.", "The remaining notes are on the crystal's structure and ground state.", "The gap in r²SCAN+rVV10 is typically 20 to 30% too narrow, by our tests."], "caution": "Some of these results are doubtful; see the notes after them.", "values": {"refractive_index_at_long_wavelengths": 2.35, "electronic_permittivity": 5.54, "refractive_index_at_589_nm": 2.72, "refractive_index_at_589_nm_by_polarisation": {"across c": 2.78, "along c": 2.59}, "birefringence_at_long_wavelengths": 0.035, "birefringence_at_589_nm": 0.193, "abbe_number": null, "onset_of_direct_absorption_at_1_per_μm_eV": 2.21, "onset_above_band_gap_eV": 0.11, "onset_of_direct_absorption_at_10_per_μm_eV": 2.53, "direct_absorption_at_589_nm_per_μm": 0, "efficiency_of_an_ideal_solar_cell_0.5_μm_thick_by_direct_absorption_percent": 17.3}, "structure": {"cell": {"a": 4.411, "c": 21.48}, "sites": [["Sr", "3a", 0, 0, 0], ["Ca", "3a", 0, 0, 0.4747], ["As", "3a", 0, 0, 0.7433], ["Br", "3a", 0, 0, 0.2361]], "relaxed_in": "r²SCAN+rVV10", "starting_structure": "a calculated one from the Alexandria database"}, "ground_state": {"method": "r²SCAN+rVV10", "program": "dft", "energy_above_hull_meV_per_atom": 12, "magnetic_order": "none"}, "notes_on_the_results": {"notes": ["Every transition is moved up by 0.28 eV, which makes the least direct gap 2.18 eV, as in HSE06. The band gap in HSE06 is 2.10 eV, and without phonons nothing is absorbed between the two.", "The transition across r²SCAN+rVV10's least direct gap, at Γ, is allowed: its Kane energy 2|p|²/m is 1.91 eV, as a mean over polarisations (2.9 across c and 0.00 along c). That is summed over the 2 transitions within about 0.03 eV of the lowest.", "Some polarisation reaches 1 per μm at 2.20 eV, and at 2.46 eV all of them do, a spread of 0.26 eV. By axis, it is first reached at 2.20 eV across c and 2.46 eV along c.", "Up to 9 eV, the mean ε₂, smoothed by 0.1 eV, has peaks of 7.3 at 4.2 eV, 5.5 at 5.8 eV, 5.7 at 6.8 eV and 4.5 at 8.0 eV.", "The mean index rises by 0.3089 from 656 to 486 nm, for an Abbe number of 5.6, which doesn't count, since the crystal absorbs at or near those wavelengths.", "Sunlight (AM1.5G) offers 12.4 mA/cm² above the band gap of 2.10 eV, of which a film 500 nm thick on a mirror, with no reflection at its front, absorbs 10.5 by direct transitions. With only the radiative loss of a perfect absorber with that gap, a film's efficiency would be 17.3%.", "Spin–orbit coupling, which is left out, narrows the band gap by 0.08 eV, and may move the onsets by as much. The absorption at 589 nm could then be much stronger."]}, "run_times": {"this_property": ["HSE06 single point with band energies (4 atoms, 108 k-points, bands at 2 k-points): 13 s on 16 vCPUs (Intel Xeon).", "r²SCAN+rVV10 single point with independent-particle optics (4 atoms, 196 k-points, 53 bands, k·p interpolation between the k-points): 33 s on 4 vCPUs (Intel Xeon).", "r²SCAN+rVV10 single point with independent-particle optics (4 atoms, 196 k-points, 1 k-point for the optics, 19 empty bands): 21 s on 4 vCPUs (Intel Xeon).", "Together these used 7.1 vCPU-minutes."]}}